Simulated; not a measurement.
{"formula": "SrIrSn2Ge", "space_group": "I4mm", "property": "Mössbauer parameters", "of": {"nucleus": "193Ir"}, "method": {"name": "r²SCAN", "program": "dft", "known_error": "These runs use's own PAW data, which differ from the ground state's."}, "notes": ["Spin–orbit coupling is left out, which can move the gradients at and beside Ir and Sn. In our tests it moved some heavy elements' by next to nothing, and Bi's in Bi₂Se₃ by over half."], "values": {"sites": {"Ir": {"isomer_shift_mm_per_s": -0.1, "quadrupole_splitting_mm_per_s": -0.31, "Vzz_1e21_V_per_m2": -2.03, "asymmetry": 0, "Vzz_axis": "along c (towards a neighbouring Ge)"}}}, "structure": {"cell": {"a": 4.714, "c": 10.757}, "sites": [["Sr", "2a", 0, 0, 0], ["Ir", "2a", 0, 0, 0.3542], ["Sn", "4b", 0, 0.5, 0.2436], ["Ge", "2a", 0, 0, 0.5735]], "relaxed_in": "r²SCAN", "starting_structure": "a calculated one from the Open Quantum Materials Database"}, "ground_state": {"method": "r²SCAN", "program": "dft", "energy_above_hull_meV_per_atom": 9, "magnetic_order": "none"}, "notes_on_the_results": {"notes": ["The parameters are for atoms at rest. Velocities are for the γ ray of 73 keV. The splitting has the sign of eQVzz, for the ground level's tabulated quadrupole moment Q of +751 mb (Stone, IAEA, INDC(NDS)-0833, 2021).", "At Ir, a coarser mesh of k-points changes the quadrupole splitting by 0.04 mm/s.", "By Löwdin's projections in the DFT code, Ir's d orbitals hold 8.19 electrons, and dxy + dx²−y² − (dxz + dyz)/2 − dz² is +0.01, with z along the axis of Vzz. These counts move charge from anions to cations, so they compare only between sites with like neighbours, and to about 0.03 electron. A positive imbalance makes Vzz more positive, but uneven p orbitals, which aren't counted, often outweigh it.", "The isomer shift is against Ir metal, from the density at the nucleus by a straight line that is fitted to the measured shifts of 7 sites. So few sites make the known error itself unsure, and five of them are complex ions, which we calculated in salts of our own choice."]}, "run_times": {"this_property": ["r²SCAN single point with electric field gradients (5 atoms, 3,456 k-points): 52 s on 4 vCPUs (Intel Xeon).", "r²SCAN single point with electric field gradients on a coarser k-mesh as a check (5 atoms, 1,600 k-points): 23 s on 4 vCPUs (Intel Xeon).", "r²SCAN single point (5 atoms, 864 k-points): 31 s on 4 vCPUs (AMD EPYC).", "Together these used 7.1 vCPU-minutes."]}}